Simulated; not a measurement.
{"film": "amorphous In–Ga oxide (In:Ga = 2:1)", "defect": "one added H", "method": "Plane-wave PAW DFT in VASP 6.6.1, with the potentials In_d, Ga_d_GW, Zn, O and H, at 450 eV, in a periodic amorphous cell of about 72 metal atoms, made self-consistent at the one k-point (¼, ¼, ¼). Each run begins with a rough one in PBEsol, which in a charged cell gives a BRMIX warning, as it starts from neutral atoms. Every run is a single point at a structure that r²SCAN relaxed in our DFT code, in a cell that a learned potential had quenched. A defect's structure is a minimum from a search about one site. It needn't be the lowest there, nor its charge the stable one. The cell has one defect for about 100 O, and a uniform background cancels any charge. Its O are matched to the perfect film's by the least movement, which also names any vacant site, and a distance from the defect is from the nearest of that site and its H. r²SCAN and LAK are meta-GGAs, and HSE06 is a screened hybrid. A quadrupole coupling, as NMR sees it, is C_Q = eQV_zz/h, where V_zz is the largest principal value in size of the electric field gradient at the nucleus, with the atoms at rest and no spin. η is that tensor's asymmetry, from 0 to 1, and near 1 the sign of C_Q means little. Q is 2.85783 for ²H, −25.58 for ¹⁷O, 772 for ¹¹⁵In, 107 for ⁷¹Ga and 122 for ⁶⁷Zn, in mb (Pyykkö, Mol. Phys. 116, 1328, 2018), the last good to 8%. The cores are frozen, so their polarisation is left out. The atoms described are any H, any hydroxyl's O, the nearest metal to any H on metal and, where electrons are trapped, the nearby metal or pair of metals whose spheres gain most s electrons in r²SCAN. Beside an H, those must also match the metals that hold the electrons in our DFT code. If that leaves no O or no metal, the most changed one is added, which is that within 4 Å whose 1s level the defect moves most, up or down. In, Ga and Zn count as bonded to O within 2.65, 2.35 and 2.5 Å, and to H within 2.45, 2.2 and 2.25, and H to O within 1.3.", "film's_making": "The film is modelled by 8 cubic, periodic and stoichiometric cells of 180 atoms, with no surface and no hydrogen of their own. A learned potential cooled each from a melt, at 10 K/ps from 1,900 to 700 K, at no pressure. r²SCAN relaxed the cells to zero pressure, though a cube keeps a shear stress of about 1 GPa, and aged them: it put a vacancy (neutral, and +2) or a proton at each O, or a hydride beside each metal atom, relaxed, undid that and relaxed again, and kept any form that was over 0.04 eV lower with no O–O or metal–metal bond. A wider search can still find lower ones. A sputtered or ALD film isn't made so, and its structure may differ.", "known_errors": "Against PySCF's r²SCAN with all electrons in 11 small molecules, the gradients at In, Ga and Zn were on average 10 to 12% too small with the usual potentials, and 2 to 4% with semicore ones, which free the next s and p shells. With either they were about 4% too small at O, and 3% too large at H. In four cells of amorphous InGaZnO₄, semicore potentials raised In's by 10%, Ga's by 9% and Zn's by 4%. No value here is corrected for that. In five defects' cells with the usual potentials, a cutoff of 600 eV or four k-points moved an element's in r²SCAN by under 1% on average. No larger cell was tried, and no second code has repeated a film.", "lab_check": "Against seven measured couplings of Zn, Ga and O in crystalline oxides and hydroxides, r²SCAN's median miss was 20%, which misses our bar of 15%, LAK's 20% and HSE06's 18%. r²SCAN's were 20 to 26% too small at three Ga, 43% at the one Zn, and up to 17% too large at three O. With semicore potentials, which we tried afterwards, its median miss was 18%. We found none at In or H, or in a film.", "series": "Quadrupole couplings: added H atoms in amorphous In–Ga oxide (In:Ga = 2:1)", "cell": {"name": "cell 3, site 124", "atoms_with_no_defect": "In48 Ga24 O108", "side_Å": 13.19, "film's_density_g/cm³": 6.44}, "charge": "−1", "hydrogen_is": "a hydroxyl", "atoms_within_4_Å_of_the_defect_or_described_below,_by_their_numbers_in_this_cell,_xyz_in_Å": "H 180: 0.00 0.00 0.00; O 111: -0.13 -0.81 -0.52; O 145: 1.02 1.79 0.77; In 24: -0.36 -0.14 -2.51; Ga 49: -2.18 -1.50 -0.37; O 165: -2.67 0.01 0.69; O 159: 1.14 1.45 -2.07; In 26: 1.90 0.36 2.06; In 40: 2.08 -1.93 0.00; Ga 50: -0.60 2.55 1.23; O 91: 0.45 -1.04 2.79; O 105: -1.06 1.41 2.51; In 15: -1.72 -0.61 2.54; O 168: -1.65 -2.36 1.27; O 116: -1.59 2.84 -0.30; O 124: -2.37 -0.79 -2.11; In 33: 2.60 2.26 -0.62; O 163: -1.56 1.62 -3.04; In 39: -0.39 3.15 -2.07; O 174: 2.89 -1.53 -1.96; O 78: 0.86 -3.66 -0.61; O 77: 0.42 -1.99 -3.27; O 100: -1.71 -3.29 -1.30; O 166: 3.61 1.22 0.99", "about_this_form": ["In r²SCAN this form's highest filled level lies over the conduction edge or within 0.3 eV of it, so in a larger cell the band may take its electrons.", "Its H is bonded as at charge +1, and metals nearby trap the two further electrons. Except in Ga-rich films with no In, such forms nearly always lie over their site's form at +1 in HSE06, even with the Fermi level at the conduction edge.", "The film doesn't go back once this defect is undone, so its changes include a lasting rearrangement."], "nuclei": [{"nucleus": "²H of atom 180", "is": "a hydroxyl's H", "neighbours_(and_how_many_O_each_metal_has)": "nearest O at 0.972 and 2.20 Å; its O has In at 2.12 Å (6 O), Ga at 2.17 Å (6 O), In at 2.52 Å (4 O)", "C_Q_MHz": {"r²SCAN": 0.28, "LAK": 0.28, "HSE06": 0.282}, "η": {"r²SCAN": 0.03, "LAK": 0.03, "HSE06": 0.03}}, {"nucleus": "¹⁷O of atom 111", "is": "a hydroxyl's O", "neighbours_(and_how_many_O_each_metal_has)": "In at 2.12 Å (6 O), Ga at 2.17 Å (6 O), In at 2.52 Å (4 O); H at 0.972 Å", "from_the_defect_Å": 0.97, "in_the_perfect_film": "Ga at 2.03 Å (6 O), In at 2.06 Å (6 O), In at 2.14 Å (6 O), In at 2.65 Å (6 O)", "moved_from_there_Å": 0.21, "in_the_perfect_film_in_r²SCAN": {"C_Q_MHz": 4.2, "η": 0.25}, "C_Q_MHz": {"r²SCAN": -6.32, "LAK": -6.66, "HSE06": -6.31}, "η": {"r²SCAN": 0.15, "LAK": 0.13, "HSE06": 0.18}}, {"nucleus": "¹¹⁵In of atom 40", "is": "a metal with a share of the trapped electrons", "neighbours": "O at 2.16, 2.21, 2.39 and 2.52 Å; nearest metal In at 3.09 Å", "from_the_defect_Å": 2.83, "in_the_perfect_film": "O at 2.14, 2.15, 2.19, 2.20, 2.27 and 2.43 Å; nearest metal Ga at 3.12 Å", "moved_from_there_Å": 0.43, "s_electrons_gained_in_r²SCAN": 0.27, "in_the_perfect_film_in_r²SCAN": {"C_Q_MHz": 164, "η": 0.63}, "C_Q_MHz": {"r²SCAN": -312, "LAK": -331, "HSE06": -331}, "η": {"r²SCAN": 0.44, "LAK": 0.43, "HSE06": 0.44}}, {"nucleus": "¹¹⁵In of atom 26", "is": "a metal with a share of the trapped electrons", "neighbours": "O at 2.12, 2.14, 2.20, 2.24 and 2.36 Å; nearest metal Ga at 3.08 Å", "from_the_defect_Å": 2.83, "in_the_perfect_film": "O at 2.13, 2.14, 2.16, 2.19, 2.21 and 2.33 Å; nearest metal Ga at 3.14 Å", "moved_from_there_Å": 0.37, "s_electrons_gained_in_r²SCAN": 0.05, "in_the_perfect_film_in_r²SCAN": {"C_Q_MHz": 145, "η": 0.49}, "C_Q_MHz": {"r²SCAN": 220, "LAK": 210, "HSE06": 228}, "η": {"r²SCAN": 0.75, "LAK": 0.78, "HSE06": 0.78}}], "other_atoms_within_4_Å": {"columns": "the atom (and its neighbours), its distance from the defect in Å, C_Q in MHz in the perfect film in r²SCAN, the same here in r²SCAN, LAK and HSE06, and η here in r²SCAN", "rows": ["O 145 (In2Ga, was In4) 2.20 -0.65 3.53 3.15 3.81 0.56", "In 24 (6 O) 2.54 -188 123 122 129 0.81", "Ga 49 (6 O) 2.67 -10.5 20.6 21.0 21.3 0.80", "O 165 (In2Ga) 2.76 4.12 3.98 3.67 4.19 0.69", "O 159 (In3Ga) 2.77 2.55 2.02 1.88 2.10 0.40", "Ga 50 (4 O) 2.89 28.8 -16.3 -16.4 -17.1 0.52", "O 91 (In3, was In4) 3.01 2.75 5.19 4.86 5.51 0.66", "O 105 (In2Ga) 3.07 5.09 4.90 4.59 5.10 0.85", "In 15 (6 O) 3.13 -184 -171 -170 -179 0.70", "O 168 (In3Ga) 3.15 -1.90 2.57 2.44 2.64 0.66", "O 116 (InGa2) 3.27 6.21 5.44 5.05 5.66 0.66", "O 124 (In2Ga) 3.27 3.58 4.10 3.82 4.26 0.56", "In 33 (7 O, was 6 O) 3.50 -139 172 171 181 0.41", "O 163 (In4) 3.78 -2.96 -2.42 -2.29 -2.48 0.43", "In 39 (6 O) 3.79 -178 169 168 178 0.85", "O 174 (In2Ga) 3.81 5.31 5.43 5.02 5.64 0.25", "O 78 (In3Ga) 3.81 2.03 2.08 2.03 2.15 0.84", "O 77 (In3Ga) 3.85 4.19 4.86 4.56 5.08 0.55", "O 100 (In2Ga2) 3.93 -2.11 -2.21 -2.15 -2.26 0.41", "O 166 (In4, was In3Ga) 3.94 2.88 1.75 1.60 1.86 0.42"]}, "run_times": ["r²SCAN ground state, with core levels and field gradients, in VASP, 2 runs (180 to 181 atoms): 607 to 1,109 s each on 16 vCPUs (AMD EPYC, Intel Xeon).", "LAK ground state, with core levels and field gradients, in VASP (181 atoms): 1,223 s on 16 vCPUs (AMD EPYC).", "HSE06 ground state, with core levels and field gradients, in VASP (181 atoms): 2,791 s on 16 vCPUs (AMD EPYC)."]}